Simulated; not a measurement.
{"series": "insertion in a surface bond, as the face changes (reaction: InCH₃(g) + H* → InH(CH₃)*; crystal: InN; cover of the other sites: H)", "what_changes": "the face", "about": "These values are gathered from the members' own records, and the series may have further members that aren't given here. A pair of members is compared in the methods that have both. The methods disagree on it if two put it in opposite orders, each by more than any stated margin, and it's otherwise too close to tell if one is within that margin. Signs are counted likewise. A percentage is null where the mean size is within the margin. Agreement between methods doesn't show that they're right.", "quantities": [{"quantity": "the adsorption energy, in eV", "methods_and_checks": ["Plane-wave PAW DFT on slabs in the DFT code, with no zero-point terms. A learned potential proposed the structures, r²SCAN+rVV10 converged them, and any other method is a single point on those. This sort of step hasn't been checked against measurements. Where 17 of our saddles' energies from the gas were set against experiments, mostly for small molecules on silicon and metals, r²SCAN+rVV10 was off by 0.38 eV on average (70% of their mean size), and too low in 16. On the same structures the error was 0.30 eV (55%) in rev-vdW-DF2, 0.28 eV (51%) in RPBE. RPBE has no dispersion term, so can put a state that dispersion binds, as it does a large adsorbed molecule, far too high. The methods' agreement is therefore also counted without it."], "members": [{"member": "(000-1), at a surface N atom, with one top atom in four uncovered", "r²SCAN+rVV10": -1.49, "HSE06-D3(BJ)": -1.52, "rev-vdW-DF2": -1.25, "RPBE": -0.56}, {"member": "(0001), at a surface In atom, with one top atom in four uncovered", "r²SCAN+rVV10": -2.39, "HSE06-D3(BJ)": -2.42, "rev-vdW-DF2": -1.99, "RPBE": -1.43, "ωB97M-V": -2.21}], "agreement": {"margin": 0.03, "all methods but RPBE": {"on_each_member's_sign": {"agree": 2, "disagree": 0}, "on_each_pair's_order": {"agree": 1, "disagree": 0}}, "all methods": {"on_each_member's_sign": {"agree": 2, "disagree": 0}, "on_each_pair's_order": {"agree": 1, "disagree": 0}}, "HSE06-D3(BJ) against r²SCAN+rVV10": {"on_each_member's_sign": {"agree": 2, "disagree": 0}, "on_each_pair's_order": {"agree": 1, "disagree": 0}, "mean_difference": -0.03, "mean_absolute_difference_as_percent_of_the_mean_size": 1.5, "mean_absolute_difference_in_changes_between_members_as_percent_of_their_mean_size": 0.0}, "rev-vdW-DF2 against r²SCAN+rVV10": {"on_each_member's_sign": {"agree": 2, "disagree": 0}, "on_each_pair's_order": {"agree": 1, "disagree": 0}, "mean_difference": 0.32, "mean_absolute_difference_as_percent_of_the_mean_size": 16.5, "mean_absolute_difference_in_changes_between_members_as_percent_of_their_mean_size": 17.8}, "RPBE against r²SCAN+rVV10": {"on_each_member's_sign": {"agree": 2, "disagree": 0}, "on_each_pair's_order": {"agree": 1, "disagree": 0}, "mean_difference": 0.945, "mean_absolute_difference_as_percent_of_the_mean_size": 48.7, "mean_absolute_difference_in_changes_between_members_as_percent_of_their_mean_size": 3.3}}}]}